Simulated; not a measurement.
{"film": "amorphous Ga–Zn oxide (Ga:Zn = 5:1)", "defect": "an oxygen vacancy", "method": "Plane-wave PAW DFT in VASP 6.6.1, with the potentials In_d, Ga_d_GW, Zn, O and H, at 450 eV, in a periodic amorphous cell of about 72 metal atoms, made self-consistent at the one k-point (¼, ¼, ¼). Each run begins with a rough one in PBEsol, which in a charged cell gives a BRMIX warning, as it starts from neutral atoms. Every run is a single point at a structure that r²SCAN relaxed in our DFT code, in a cell that a learned potential had quenched. A defect's structure is a minimum from a search about one site. It needn't be the lowest there, nor its charge the stable one. The cell has one defect for about 100 O, and a uniform background cancels any charge. Its O are matched to the perfect film's by the least movement, which also names any vacant site, and a distance from the defect is from the nearest of that site and its H. r²SCAN and LAK are meta-GGAs, and HSE06 is a screened hybrid. A shift is a core electron's binding energy, as XPS sees it, less its element's mean in the perfect cell. An initial-state shift has no hole, and is that of the depth of r²SCAN's 1s level, for the metals too. A shift with the hole comes from the cost in total energy of taking an electron from one atom's O 1s, In 3d, Ga 2p or Zn 2p shell and out of the cell, while the valence electrons relax, without spin, and the atoms and the other core electrons are held. That cost less the 1s level's depth is set against its mean over eight O, or two atoms of that metal, drawn at random from the perfect cell, and the difference is added to the initial-state shift. A defect's cell is aligned with the perfect one on the levels of the half of the atoms that lie furthest from the defect. The atoms described are any hydroxyl's O, the nearest metal to any H on metal and, where electrons are trapped, the nearby metal or pair of metals whose spheres gain most s electrons in r²SCAN. Beside an H, those must also match the metals that hold the electrons in our DFT code. If that leaves no O or no metal, the most changed one is added, which is that within 4 Å whose 1s level the defect moves most, up or down. In, Ga and Zn count as bonded to O within 2.65, 2.35 and 2.5 Å, and to H within 2.45, 2.2 and 2.25, and H to O within 1.3.", "film's_making": "The film is modelled by 8 cubic, periodic and stoichiometric cells of 174 atoms, with no surface and no hydrogen of their own. A learned potential cooled each from a melt, at 10 K/ps from 1,900 to 700 K, at no pressure. r²SCAN relaxed the cells to zero pressure, though a cube keeps a shear stress of about 1 GPa, and aged them: it put a vacancy (neutral, and +2) or a proton at each O, or a hydride beside each metal atom, relaxed, undid that and relaxed again, and kept any form that was over 0.04 eV lower with no O–O or metal–metal bond. A wider search can still find lower ones. A sputtered or ALD film isn't made so, and its structure may differ.", "known_errors": "An initial-state shift can have the wrong sign beside a defect: in our first 450 or so defects, r²SCAN's hole added 0.4 to 1.0 eV at a hydroxyl, and took 0.3 to 1.0 eV from a metal with trapped electrons, 0.2 ± 0.1 from a hydride's metal and 0.1 ± 0.2 from an O beside a vacancy. Beside a charged defect that was alone, with no free carriers, the shifts would be roughly 0.2 eV higher for each positive charge and lower for each negative one, which can be 100% of them, and that isn't added. The few drawn atoms leave the zero of the shifts with a hole unsure by about 0.04 eV, or 8% of a shift of 0.5 eV. In five defects' cells, a cutoff of 600 eV or four k-points moved r²SCAN's shifts by at most 0.01 eV, or 2% of their mean size. Between gases, such shifts were within about 5% of those of PySCF with all electrons, though each metal had only two or three gases. No larger cell was tried, and no second code has repeated a film.", "lab_check": "Against hydroxyls' measured O 1s shifts in eight crystalline hydroxides and oxyhydroxides, r²SCAN's were 14% (0.16 eV) off on average, mostly too small, which passes our bar of 25%. LAK's and HSE06's were 12% off. In amorphous InGaZnO₄, ZnGa₂O₄ and ZnAl₂O₄, seven separations of O 1s from a metal's line, less the same in that metal's own oxide, were 92% (0.23 eV) off in r²SCAN, which misses that bar, though the sources themselves scatter by 0.1 to 0.3 eV. The shifts of metal–metal bonds in GaSe and InSe had the right sign and were 33% too small, but are too few for a test. No shift at a vacancy or a hydride was checked.", "series": "XPS shifts: oxygen vacancies in amorphous Ga–Zn oxide (Ga:Zn = 5:1)", "cell": {"name": "cell 2, site 161", "atoms_with_no_defect": "Ga60 Zn12 O102", "side_Å": 12.89, "film's_density_g/cm³": 5.2}, "charge": "0", "metals_about_the_vacant_site_in_the_perfect_film": "Ga3", "atoms_within_4_Å_of_the_defect_or_described_below,_by_their_numbers_in_this_cell,_xyz_in_Å": "the vacant site: 0.00 0.00 0.00; Ga 55: 0.05 -0.34 1.54; Ga 54: 1.29 -0.67 -0.77; Ga 16: -1.69 -0.93 -1.23; O 99: -0.14 -1.40 -2.05; O 129: -2.27 -1.34 0.44; O 165: 2.68 0.52 0.00; O 91: 1.05 2.30 -1.28; O 153: -1.37 0.49 2.44; O 149: 0.04 -2.22 1.88; O 73: -2.41 0.66 -1.86; O 97: 1.94 -2.51 -0.48; O 96: 2.10 -0.16 -2.49; Ga 30: 2.31 2.32 0.23; O 114: 1.31 0.21 3.01; Ga 26: 1.55 1.51 -2.94; Ga 34: 0.81 -3.66 0.51; Zn 66: -2.30 2.18 2.10; Ga 37: -2.97 2.19 -1.03; Ga 1: -1.81 -3.01 1.55; O 142: -3.52 1.50 0.59; O 148: -0.96 -3.79 -0.04; Ga 49: -3.86 -0.30 0.70; O 94: 1.81 2.90 1.94; O 162: -1.63 3.52 -0.75", "about_this_form": ["The perfect film here is a lower form of the cell, to which the search for this defect led, though the drawn atoms are the first form's."], "atoms": [{"line": "O 1s of atom 129", "is": "the most changed O within 4 Å", "neighbours_(and_how_many_O_each_metal_has)": "Ga at 1.82 Å (4 O), Ga at 1.91 Å (4 O), Ga at 2.06 Å (6 O)", "from_the_defect_Å": 2.67, "in_the_perfect_film": "Ga at 1.88 Å (4 O), Ga at 1.88 Å (5 O), Ga at 2.05 Å (6 O)", "moved_from_there_Å": 0.12, "initial-state_shift_in_r²SCAN_eV": 0.07, "of_which_the_change_from_the_perfect_film_eV": 0.4, "shift_with_the_hole_eV": {"r²SCAN": -0.1, "LAK": -0.09, "HSE06": -0.1}}, {"line": "Ga 2p of atom 55", "is": "a metal with a share of the trapped electrons", "neighbours": "O at 1.88, 1.91 and 2.01 Å; nearest metal Ga at 2.64 Å", "from_the_defect_Å": 1.57, "in_the_perfect_film": "O at 1.80, 1.84, 1.85 and 1.92 Å; nearest metal Ga at 3.16 Å", "moved_from_there_Å": 0.32, "s_electrons_gained_in_r²SCAN": 0.1, "initial-state_shift_in_r²SCAN_eV": 0.09, "of_which_the_change_from_the_perfect_film_eV": 0.13, "shift_with_the_hole_eV": {"r²SCAN": -0.45, "LAK": -0.43, "HSE06": -0.47}}, {"line": "Ga 2p of atom 54", "is": "a metal with a share of the trapped electrons", "neighbours": "O at 1.97, 1.98, 1.99 and 2.05 Å; nearest metal Ga at 2.64 Å", "from_the_defect_Å": 1.64, "in_the_perfect_film": "O at 1.87, 1.90, 1.93, 1.95 and 2.01 Å; nearest metal Ga at 2.90 Å", "moved_from_there_Å": 0.28, "s_electrons_gained_in_r²SCAN": 0.07, "initial-state_shift_in_r²SCAN_eV": 0.41, "of_which_the_change_from_the_perfect_film_eV": 0.24, "shift_with_the_hole_eV": {"r²SCAN": -0.08, "LAK": -0.04, "HSE06": -0.09}}], "other_atoms_within_4_Å": {"columns": "the atom (and its neighbours), its distance from the defect in Å, its initial-state shift in r²SCAN, and the change in that from the perfect film, in eV", "rows": ["Ga 16 (4 O, was 5 O) 2.30 -0.04 0.17", "O 99 (Ga3) 2.48 -0.14 0.38", "O 165 (Ga3) 2.73 -0.17 -0.07", "O 91 (Ga3) 2.83 0.73 0.21", "O 153 (Ga2Zn) 2.84 -0.29 0.11", "O 149 (Ga4) 2.90 0.22 -0.16", "O 73 (Ga3, was Ga2Zn) 3.12 -0.32 -0.21", "O 97 (Ga3) 3.21 0.87 -0.15", "O 96 (Ga3) 3.27 0.31 -0.06", "Ga 30 (4 O) 3.28 0.24 0.07", "O 114 (Ga3) 3.29 0.28 -0.28", "Ga 26 (4 O) 3.66 0.37 0.07", "Ga 34 (5 O) 3.78 0.25 -0.09", "Zn 66 (4 O, was 5 O) 3.80 0.04 0.28", "Ga 37 (4 O) 3.83 -0.17 0.09", "Ga 1 (6 O) 3.84 -0.22 0.00", "O 142 (Ga2Zn) 3.87 -0.14 0.14", "O 148 (Ga3) 3.91 0.09 -0.01", "Ga 49 (4 O) 3.93 -0.09 0.20", "O 94 (Ga2Zn) 3.93 0.21 0.02", "O 162 (Ga3) 3.95 0.74 0.18"]}, "initial-state_shifts_in_r²SCAN_of_the_cell's_101_O": {"mean_change_from_the_perfect_film_of_the_14_within_4_Å_eV": 0.03, "greatest_eV": {"here": 0.87, "at_the_same_sites_in_the_perfect_film": 1.03}, "number_over_+0.8_eV": {"here": 3, "at_the_same_sites_in_the_perfect_film": 3}}, "mean_seconds_for_one_hole_on_16_vCPUs,_with_the_last_two_starting_from_r²SCAN's_orbitals": {"the start in PBEsol": 311, "r²SCAN": 387, "LAK": 427, "HSE06": 3150}, "run_times": ["r²SCAN ground state, with core levels and field gradients, in VASP, 2 runs (173 to 174 atoms): 389 to 516 s each on 16 vCPUs (AMD EPYC, Intel Xeon).", "single points with a core hole in r²SCAN, then LAK, then HSE06, in VASP, 3 runs (173 atoms): 3,722 to 4,868 s each on 16 vCPUs (AMD EPYC, Intel Xeon).", "LAK ground state, with core levels and field gradients, in VASP (173 atoms): 764 s on 16 vCPUs (Intel Xeon).", "HSE06 ground state, with core levels and field gradients, in VASP (173 atoms): 3,978 s on 16 vCPUs (AMD EPYC)."]}